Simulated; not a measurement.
{"formula": "InAl3As4", "space_group": "P-43m", "property": "a dopant's or impurity's charge states, levels and formation energy", "of": {"defect": "interstitial Cr"}, "series": ["Guests between the atoms in InAl3As4 (P-43m)", "Cr between the atoms in different crystals"], "results": {"r²SCAN": {"method": {"name": "r²SCAN supercell at one k-point, searched from several starting structures in PBEsol, corrected for its size, and set against HSE06's band edges, with the energies of the states that are stable or nearly so from a larger supercell of 96 atoms", "program": "VASP 6.6.1 for the supercells and the alignment of the band edges, and our DFT code for the host's permittivities, gap in HSE06 and competing phases, with our own scripts for the search, the relaxations and the size correction", "known_error": "As it's run here, against 10 measured levels of interstitials (all in Si or Ge), this method was 0.08 eV off on average, or 7% of the gap (18% at worst), where guessing mid-gap is 27% off. Any that it didn't find in the gap (2) count as at its edge. That passed our mark. The tests of the method as it's run here weren't blind: the calculation, and our rules for which values count, were refined after results on those cases had been seen, though nothing was fitted to them. Formation energies were checked only for 8 interstitial 3d metals in Si, and were 0.43 eV (16%) from measured ones on average, and mostly too low.", "formation_energies": "They are VASP's, all raised by 0.02 eV, which is our DFT code's difference from it on single points at a charge of +1, each with its own elements. That is because VASP's PAW files here are lighter."}, "values": {"host_band_gap_in_HSE06_eV": 2.15, "stable_charges": [2, 1, 0], "further_charges_may_be_stable": true, "transition_levels": [{"charges": "+2/+1", "above_valence_band_eV": 0.11, "below_conduction_band_eV": 2.04}, {"charges": "+1/0", "above_valence_band_eV": null, "below_conduction_band_eV": null}], "formation_energy_with_fermi_level_at_valence_band_top_eV": {"+3": 0.64, "+2": 0.47, "+1": 0.58, "0": null}, "formation_energy_with_fermi_level_in_mid_gap_eV": 1.66, "growth_for_these_energies": {"favours_the_defect": "most", "chemical_potentials_from_elements_at_0_K_eV": {"Cr": -0.02}, "in_equilibrium_with": ["the phases into which the crystal would decompose, in its place", "solid Cr₄Al from Alexandria", "solid CrAs from the Materials Project", "solid AlAs from the Materials Project"]}, "unpaired_electrons": {"+2": 4, "+1": 5}}, "bader_charges": {"method": "Bader's partition of r²SCAN's density in our DFT code, on VASP's structures and spins, in units of e. They are usually much smaller than formal charges.", "by_the_cell's_charge": {"+2": {"guest": 0.88, "nearest_neighbours": [{"element": "In", "count": 2, "mean_charge": 0.81, "in_the_perfect_crystal": 0.83}, {"element": "Al", "count": 4, "mean_charge": 2.08, "in_the_perfect_crystal": 2.09}, {"element": "As", "count": 4, "mean_charge": -1.72, "in_the_perfect_crystal": -1.78}]}, "+1": {"guest": 0.71, "nearest_neighbours": [{"element": "In", "count": 2, "mean_charge": 0.79, "in_the_perfect_crystal": 0.83}, {"element": "Al", "count": 4, "mean_charge": 2.08, "in_the_perfect_crystal": 2.09}, {"element": "As", "count": 4, "mean_charge": -1.8, "in_the_perfect_crystal": -1.78}]}}}, "second_code": {"method": "Our DFT code repeated the stable states in r²SCAN as single points on VASP's structures and spins, with its own PAW files and its own energies of the elements. It then searched each for a lower electronic state, with the spin free and the atoms held. The structures, the band edges, any change in a larger supercell and any hydrogen-like estimate are taken from the first calculation, so those aren't checked.", "levels_above_valence_band": {"(+2/+1)": {"VASP_eV": 0.11, "dft_eV": 0.13, "difference_as_percent_of_the_gap": 0.8}}, "formation_energy_from_the_elements_in_mid_gap": {"VASP_eV": 1.62, "dft_eV": 1.64, "difference_as_percent": 1.3}, "search_by_charge": {"+2": "It found no state more than 0.05 eV lower.", "+1": "It found no state more than 0.05 eV lower."}}}, "HSE06": {"method": {"name": "HSE06 supercell at one k-point, with the atoms relaxed from where r²SCAN left them after a search in PBEsol, and corrected for its size, with r²SCAN's changes of energy in a larger supercell of 96 atoms", "program": "Our DFT code, after the semilocal runs in VASP 6.6.1, with our own scripts for the search, the relaxations and the size correction", "known_error": "As it's run here, against 9 measured levels of interstitials (all in Si or Ge), this method was 0.13 eV off on average, or 12% of the gap (28% at worst), where guessing mid-gap is 26% off. Any that it didn't find in the gap (2) count as at its edge. That missed our pass mark, since it lacked over a fifth of the levels. It gave no value for 1 more. The tests of the method as it's run here weren't blind: the calculation, and our rules for which values count, were refined after results on those cases had been seen, though nothing was fitted to them."}, "values": {"host_band_gap_eV": 2.15, "stable_charges": [2, 1, 0], "further_charges_may_be_stable": true, "transition_levels": [{"charges": "+2/+1", "above_valence_band_eV": 0.03, "below_conduction_band_eV": 2.12}, {"charges": "+1/0", "above_valence_band_eV": null, "below_conduction_band_eV": null}]}}, "DD-RSH-CAM": {"method": {"name": "DD-RSH-CAM supercell at one k-point, with the atoms relaxed from where r²SCAN left them after a search in PBEsol, and corrected for its size, with r²SCAN's changes of energy in a larger supercell of 96 atoms", "program": "Our DFT code, after the semilocal runs in VASP 6.6.1, with our own scripts for the search, the relaxations and the size correction", "known_error": "As it's run here, against 9 measured levels of interstitials (all in Si or Ge), this method was 0.23 eV off on average, or 20% of the gap (54% at worst), and mostly too high, where guessing mid-gap is 26% off. Any that it didn't find in the gap (2) count as at its edge. That missed our pass mark, since it lacked over a fifth of the levels. It gave no value for 1 more. The tests of the method as it's run here weren't blind: the calculation, and our rules for which values count, were refined after results on those cases had been seen, though nothing was fitted to them."}, "values": {"host_band_gap_eV": 2.26, "stable_charges": [2, 1, 0], "transition_levels": [{"charges": "+2/+1", "above_valence_band_eV": 0.2, "below_conduction_band_eV": 2.06}, {"charges": "+1/0", "above_valence_band_eV": 2.21, "below_conduction_band_eV": 0.04, "doubt": "One of its states may have a widely spread carrier, so it is less sure"}], "capture_of_a_carrier": {"charge_before": 2, "captures": "electron", "zero_phonon_line_eV": 2.06, "relaxation_energy_eV": 0.17, "mean_phonon_energy_meV": 35, "huang_rhys_factor": 4.9, "classical_barrier_to_nonradiative_capture_eV": 5.28, "emission_peak_if_radiative_eV": 1.89, "emission_width_at_300_K_eV": 0.24}}}}, "agreement": "The functionals r²SCAN, HSE06 and DD-RSH-CAM agree that this defect can turn positive (a donor level), and that it is stable at a charge of +2, +1 and 0. A level counts here however deep it is, and needn't dope the crystal. Further charges may be stable in r²SCAN and HSE06. The one level that can be compared is (+2/+1): r²SCAN, HSE06 and DD-RSH-CAM put it 5%, 1% and 9% of the way up their gaps, and differ by 8% of the gap. Levels that aren't settled in r²SCAN and HSE06 are left out of this comparison, and may differ more. These results aren't independent: the hybrids start from r²SCAN's structures and spins, or from each other's, and try no other charge, and r²SCAN takes HSE06's band edges.", "formation_energy_from_the_elements_in_mid_gap": {"about": "The guest comes from its element at 0 K, and any atom that it replaces returns to its own, so no compound limits their chemical potentials. The Fermi level is in the middle of HSE06's gap, and each method has its own lowest charge there. The elements have r²SCAN's structures and magnetic orders in each method, but for weak moments and moves worth under 0.05 eV, and any change that r²SCAN found in a larger supercell is added in each. Unless it's noted otherwise, the r²SCAN and rev-vdW-DF2 values are VASP's, shifted by our DFT code's difference from it on single points in r²SCAN. The HSE06 value comes from the same code and supercells as its levels, with no dispersion forces. The rev-vdW-DF2 value comes from single points in VASP on r²SCAN's structures and spins, at each charge within 0.5 eV of the lowest in r²SCAN. HSE06's and rev-vdW-DF2's formation energies haven't been checked against measurements.", "r²SCAN": {"program": "VASP, shifted towards our DFT code", "charge": 1, "energy_eV": 1.64}, "HSE06": {"no_value": "It isn't settled in this method."}, "rev-vdW-DF2": {"program": "VASP, shifted towards our DFT code", "charge": 1, "energy_eV": 2.14}, "agreement": {"on_the_sign": "they agree", "spread_eV": 0.5, "spread_as_percent_of_the_mean_size": 26}}, "explaining_quantities": {"about": "These are for the first supercell, and the charges that came out stable, except those whose energy is only an estimate. Each functional relaxes from the last one's structure, and stops once it's predicted to gain under 8 meV more (16 in r²SCAN, after its first step), so distances may be a few hundredths of an Å off its own minimum, or still the last one's. One k-point can split bonds that should be equal, by as much as 6% for a soft centre in a narrow gap, and so a splitting of that size doesn't show a real distortion. A guest's move off its site may be false too. Orbitals are Kohn–Sham ones at the supercell's one k-point, which misses the band edges, and count from that functional's own valence-band top with no correction for the cell's charge, so they aren't transition levels. The nearest atoms needn't all be bonded.", "host_band_edges_on_r²SCAN's_structure_with_the_mean_potentials_aligned": {"r²SCAN": {"valence_band_top_eV": 0.0, "conduction_band_bottom_eV": 1.87}, "HSE06": {"valence_band_top_eV": -0.21, "conduction_band_bottom_eV": 1.94}}, "host_static_permittivity_in_r²SCAN_principal_values": [11.2, 11.2, 11.2], "r²SCAN": {"moments_and_shares": "within VASP's atomic spheres", "by_charge": {"+2": {"nearest_atoms_Å": {"As": [2.54, 2.55, 2.57, 2.58], "Al": [2.96, 2.98, 2.99, 2.99], "In": [3.02, 3.04]}, "largest_move_of_a_host_atom_Å": 0.16, "the_cell's_moment_μB": 4, "moment_on_the_guest_μB": 3.32, "highest_filled_orbital": {"eV": -0.14, "percent_on_the_guest": 52}, "lowest_empty_orbital": {"eV": 0.1, "percent_on_the_guest": 59}}, "+1": {"no_atom_moved_in_this_functional": true, "nearest_atoms_Å": {"As": [2.58, 2.58, 2.59, 2.59], "Al": [2.93, 2.93, 2.94, 2.94], "In": [2.98, 2.99]}, "largest_move_of_a_host_atom_Å": 0.1, "the_cell's_moment_μB": 5, "moment_on_the_guest_μB": 3.59, "highest_filled_orbital": {"eV": 0.25, "percent_on_the_guest": 65}, "lowest_empty_orbital": {"eV": 1.98, "percent_on_the_guest": 23}}}}, "HSE06": {"moments_and_shares": "Hirshfeld's and Voronoi's, in our DFT code", "by_charge": {"+2": {"nearest_atoms_Å": {"As": [2.53, 2.54, 2.58, 2.59], "Al": [2.97, 2.98, 3.0, 3.0], "In": [3.01, 3.06]}, "largest_move_of_a_host_atom_Å": 0.17, "the_cell's_moment_μB": 4, "moment_on_the_guest_μB": 3.6, "highest_filled_orbital": {"eV": -0.44, "percent_on_the_guest": 14}, "lowest_empty_orbital": {"eV": 0.69, "percent_on_the_guest": 49}}, "+1": {"nearest_atoms_Å": {"As": [2.6, 2.6, 2.6, 2.6], "Al": [2.93, 2.94, 2.94, 2.95], "In": [2.99, 2.99]}, "largest_move_of_a_host_atom_Å": 0.1, "the_cell's_moment_μB": 5, "moment_on_the_guest_μB": 4.04, "highest_filled_orbital": {"eV": -0.01, "percent_on_the_guest": 35}, "lowest_empty_orbital": {"eV": 2.35, "percent_on_the_guest": 6}}}}, "DD-RSH-CAM": {"moments_and_shares": "Hirshfeld's and Voronoi's, in our DFT code", "by_charge": {"+2": {"nearest_atoms_Å": {"As": [2.54, 2.54, 2.59, 2.61], "Al": [2.98, 3.0, 3.0, 3.0], "In": [3.03, 3.09]}, "largest_move_of_a_host_atom_Å": 0.18, "the_cell's_moment_μB": 4, "moment_on_the_guest_μB": 3.62, "highest_filled_orbital": {"eV": -0.54, "percent_on_the_guest": 3}, "lowest_empty_orbital": {"eV": 1.4, "percent_on_the_guest": 54}}, "+1": {"nearest_atoms_Å": {"As": [2.6, 2.6, 2.61, 2.61], "Al": [2.93, 2.94, 2.94, 2.95], "In": [2.99, 3.0]}, "largest_move_of_a_host_atom_Å": 0.1, "the_cell's_moment_μB": 5, "moment_on_the_guest_μB": 4.18, "highest_filled_orbital": {"eV": -0.2, "percent_on_the_guest": 22}, "lowest_empty_orbital": {"eV": 2.47, "percent_on_the_guest": 4}}, "0": {"nearest_atoms_Å": {"As": [2.59, 2.59, 2.61, 2.62], "Al": [2.93, 2.93, 2.94, 2.95], "In": [2.99, 2.99]}, "largest_move_of_a_host_atom_Å": 0.1, "the_cell's_moment_μB": 4, "moment_on_the_guest_μB": 4.12, "highest_filled_orbital": {"eV": 2.01, "percent_on_the_guest": 5}, "lowest_empty_orbital": {"eV": 2.5, "percent_on_the_guest": 4}}}}}, "structure": {"host": {"relaxed_in": "r²SCAN", "relaxed_by": "our DFT code", "cell": {"a": 5.781}, "sites": [["In", "1a", 0, 0, 0], ["Al", "3c", 0, 0.5, 0.5], ["As", "4e", 0.2605, 0.2605, 0.2605]], "starting_structure": "an ordered model of a disordered alloy, made by putting other elements into a structure from the Materials Project or the Crystallography Open Database and relaxing it with the learned potential PET-OMat"}, "defect_in_r²SCAN": {"supercell_vectors_Å": [[-5.781, -5.781, 5.781], [-5.781, 5.781, 5.781], [-5.781, 0.0, -11.561]], "the_16_nearest_atoms_from_the_guest_by_charge_Å": {"+2": [["As", -1.37, 1.5, 1.52], ["As", -1.36, -1.53, -1.52], ["As", 1.43, 1.49, -1.52], ["As", 1.42, -1.53, 1.51], ["Al", 0.02, 2.96, -0.02], ["Al", 0.03, -0.03, 2.98], ["Al", 0.01, 0.0, -2.99], ["Al", 0.02, -2.99, 0.0], ["In", -3.02, -0.05, -0.04], ["In", 3.04, -0.03, 0.0], ["As", -1.39, 4.27, -1.52], ["As", 1.42, 4.26, 1.51], ["As", 1.42, 1.5, 4.28], ["As", -1.39, 1.5, -4.3], ["As", -1.37, -1.54, 4.3], ["As", 1.4, -1.52, -4.3]], "+1": [["As", -1.41, -1.52, -1.53], ["As", 1.42, -1.52, 1.53], ["As", -1.41, 1.54, 1.53], ["As", 1.42, 1.54, -1.53], ["Al", 0.0, -2.93, 0.0], ["Al", 0.01, 0.02, 2.93], ["Al", -0.01, 0.02, -2.94], ["Al", 0.0, 2.94, 0.0], ["In", -2.98, 0.01, 0.0], ["In", 2.99, 0.01, 0.0], ["As", -1.37, -1.5, 4.28], ["As", -1.38, -4.28, 1.5], ["As", 1.38, -1.49, -4.29], ["As", 1.39, -4.28, -1.51], ["As", -1.39, 4.28, -1.51], ["As", -1.4, 1.52, -4.28]]}}}, "notes": {"on all the methods": ["Charges from +4 to −2 were calculated, in a supercell of 48 atoms whose images lie 10.0 Å apart. There, at one mean-value k-point, away from Γ, VASP relaxed 190 defect structures with PBEsol, and then, with r²SCAN, the best at each charge that the defect held. A relaxation stops, often at its first step in the second functional, once it is predicted to gain under 4 meV more in the first or 8 meV in the second (16 after its first step), and that gain is counted. One that runs out of steps may have up to 50 meV left. The size correction (after Kumagai and Oba) uses a static permittivity of 11.2. Of the structures in PBEsol, 120 began from random places, at charges of +3, +2, +1, 0 and −1. An earlier best structure at each such charge was also relaxed further in PBEsol, towards a tolerance of 0.2 meV. Where PBEsol left other forms near the best there, the lowest few were relaxed in r²SCAN too. Last, seven in PBEsol began from the best structure of a nearby charge. That stage found no clearly lower state that is counted. Since the first supercell's size can decide between close structures, two more of them, at a charge of +2, were relaxed in r²SCAN in a larger one too. No clearly lower state came of that.", "Only its likeliest places and some random ones were calculated, so a lower one may have been missed.", "A guest that takes a host atom's site, and leaves that atom between the others, can count as this defect too, but the search often misses such forms. The values aren't compared with those of the two as separate defects, which may cost less.", "Only the nearest neighbours are listed, so longer bonds may be left out.", "Every value leaves out spin–orbit coupling, which in r²SCAN narrows the host's gap by 0.10 eV (5%).", "The host was relaxed with its symmetry kept. On a coarser k-mesh that both codes took, VASP's gap with the supercell's PAW files differs from our DFT code's in HSE06 by +0.001 eV (+0.0%), and in DD-RSH-CAM by +0.015 eV (+0.7%).", "DD-RSH-CAM's share of exact exchange comes from the electronic permittivity in r²SCAN, and wasn't made self-consistent. Fitted to the screening in the random-phase approximation on r²SCAN's bands, its inverse range is 1.19 Å⁻¹.", "The search can still miss a lower structure. In 91 settled defects of a random sample, twelve further random starting structures at each charge that they held lowered the least energy at some Fermi level by over 0.1 eV in 11, in r²SCAN's first supercell. The median of those falls was 0.4 eV (17% of the gap), and the largest 1.9 eV. Counting unstable charges too, 27 of 424 states fell by over 0.1 eV. This record's search had one more round than was tested there, and how often that still misses a structure wasn't measured.", "To scale any error here, 0.1 eV is 4.6% of this crystal's gap in HSE06. The tests and other runs of ours that the methods' notes cite mostly used earlier builds of the programs."], "on r²SCAN": ["Aligned by the mean electrostatic potential, HSE06's valence-band top lies 0.21 eV below r²SCAN's, and its conduction-band bottom 0.07 eV above r²SCAN's, whose gap is 1.87 eV with the supercell's settings. Unless it is said below, a deep level stays put while those edges move, so its depth changes by that edge's shift.", "With r²SCAN, VASP also relaxed the states that are stable or nearly so in a larger supercell, of 96 atoms whose images lie 14.2 Å apart, and corrected them likewise. That changed their energies by −0.25 eV at +3, −0.12 eV at +2, −0.02 eV at +1, +0.07 eV at 0 and +0.14 eV at −1. The results include those changes, while the structures are the first cell's. Any other charge takes the change of the nearest one that was repeated. Counting from the valence-band top, the first cell alone gave (+2/+1) at 0.01 eV; (+1/0) at 2.11 eV. A still larger cell might move (+2/+1) by up to as much again, either way.", "The level (+1/0) isn't given: a further electron may well be held like the one before it, but this method can't show how deeply. It isn't known whether the defect can turn negative.", "At a charge of +2, with four unpaired electrons and 95% of the atoms' spin on one Cr, it has 4 As at 2.54 to 2.58 Å, 4 Al at 2.96 to 2.99 Å and 2 In at 3.03 Å. At a charge of +1, with five unpaired electrons and 94% of the atoms' spin on one Cr, it has 4 As at 2.59 Å, 4 Al at 2.93 Å and 2 In at 2.99 Å.", "These energies put the crystal 11 meV per atom above its competing phases of other formulas, which is within the functional's error, so it is taken as level with them, which narrows the chemical potentials' range or fixes them. From its element at 0 K, whatever else that would form, it costs 0.02 eV less.", "Where Cr has a partly filled d or f shell, its levels are less sure, since r²SCAN misplaces such a shell. At a charge of −2 a state with four unpaired electrons lay lowest in PBEsol, but had some of its charge in a band. So the one that was kept, with two unpaired electrons, may be an excited state, and that charge more stable than it seems. That near the valence-band top, and at so high a charge, (+2/+1) may not lie in the gap at all, given the error of the correction for the cell's size.", "These further numbers aren't settled. By r²SCAN's own states, at +4, +3, +2, +1, 0, −1 and −2, (+1/0) lies 0.04 eV inside the conduction band. A carrier in a wide orbital is counted from its band edge there, and moves with it from r²SCAN to HSE06. The energy of so spread an electron depends on the cell. At its one k-point, the perfect crystal's lowest empty level lies 0.38 eV above the conduction-band bottom.", "These numbers aren't settled, and are only for information. With the Fermi level at the valence-band top, the formation energy came out at 2.68 eV or less at a charge of 0. A bound isn't a run's energy, but that of the next charge with a weakly bound carrier added.", "With the Fermi level at the valence-band top, the formation energy is 1.94 eV at a charge of +4, 5.26 eV at −1 and 8.18 eV at −2. By these runs those charges are never stable, and in a larger cell the defect may not keep them.", "At a charge of +3, where it isn't stable, the last carriers may be the band's own, which only so small a cell holds near the defect. The size correction reaches 1.8 eV in the first supercell, so the energy at a charge of +3 is less sure. The level (+2/+1) lies inside r²SCAN's own valence band, and would leave the gap if it moved with that edge to HSE06's.", "The chemical potentials rest on energies at 0 K in r²SCAN, by our DFT code, of the elements, the host and any competing phases, each relaxed within its symmetry and searched for lower magnetic states in small cells. Those phases were picked from lists of known and predicted crystals by earlier calculations and learned potentials' estimates, so one may have been missed. Unmeasured cells that seem to be only the host with a little of the guest weren't counted.", "The potentials depend on a compound of which our lists have no measured structure. If it isn't really so stable, the defect would usually cost less."], "on HSE06": ["Our DFT code then relaxed the perfect cell and eight of the defect's structures in HSE06, on the same lattice. The perfect cell's atoms moved by up to 0.01 Å, which gained 0.00 eV, and the defect's structures were given the same moves beforehand. The valence-band top and the gap of 2.15 eV are HSE06's by our DFT code for the crystal's own cell, whose atoms were relaxed likewise, but on a k-mesh and with its symmetry kept. That hardly changed the gap.", "At each structure's end our DFT code searched for a lower electronic state, with the net spin free. The atoms were held in that search, so it can miss a state that is lower only once they have moved. At a charge of −2 it found a state 0.06 eV lower, with a net moment of 4.0 μB, which isn't counted, since a carrier is in a band or a wide orbital there, which gains too much by exchange with itself in so small a cell.", "With r²SCAN, VASP also relaxed the states that are stable or nearly so in a larger supercell, of 96 atoms whose images lie 14.2 Å apart, and corrected them likewise. That changed their energies by −0.25 eV at +3, −0.12 eV at +2, −0.02 eV at +1, +0.07 eV at 0 and +0.14 eV at −1. HSE06 wasn't run in that cell, and its energies at those charges are given the same changes. A still larger cell might move a level by up to as much again, either way. Any other charge takes the change of the nearest one that was repeated.", "As the Fermi level rises through the gap, the defect's charge goes from +2 to +1, then 0. (+2/+1) lies 0.03 eV above the valence-band top and 2.12 eV below the conduction-band bottom. (+1/0) isn't settled: at a charge of 0, a further electron may well be held like the one before it, but this method can't show by how much. It isn't known whether the defect can turn negative.", "Counting from the valence-band top, the study from r²SCAN's energies, in the same gap, has (+2/+1) at 0.11 eV; (+1/0) not settled.", "At a charge of +2, with four unpaired electrons and 88% of the atoms' spin on one Cr, it has 4 As at 2.53 to 2.59 Å, 4 Al at 2.97 to 3.00 Å and 2 In at 3.01 to 3.06 Å. At a charge of +1, with five unpaired electrons and 81% of the atoms' spin on one Cr, it has 4 As at 2.60 Å, 4 Al at 2.94 Å and 2 In at 2.99 Å.", "The defect's own relaxation in HSE06 gained 0.01 eV at +4, 0.01 eV at +3, 0.01 eV at +2, 0.01 eV at +1, 0.01 eV at 0, 0.01 eV at −1 and 0.02 eV at −2.", "Where Cr has a partly filled d or f shell, its levels are less sure, since its starting structures and spins come from semilocal functionals, and a hybrid too can misplace such a shell. That near the valence-band top, and at so high a charge, (+2/+1) may not lie in the gap at all, given the error of the correction for the cell's size.", "These further numbers aren't settled. By HSE06's own states, at +4, +3, +2, +1, 0, −1 and −2, (+1/0) lies 0.02 eV inside the conduction band. The energy of so spread an electron depends on the cell. At its one k-point, the perfect crystal's lowest empty level lies 0.40 eV above the conduction-band bottom, and the electron gains up to 0.11 eV by exchange with itself."], "on DD-RSH-CAM": ["Our DFT code then relaxed the perfect cell and eight of the defect's structures in DD-RSH-CAM, on the same lattice. The perfect cell's atoms hardly moved. The valence-band top and the gap of 2.26 eV are DD-RSH-CAM's by our DFT code for the crystal's own cell, whose atoms were relaxed likewise, but on a k-mesh and with its symmetry kept. That hardly changed the gap. DD-RSH-CAM's share of exact exchange falls from 100% at short range to 11% at long range, which is the inverse of the crystal's electronic permittivity, and is half way between at 0.4 Å.", "A carrier is widely spread in the hybrid. Such an electron's level is less sure, and for interstitial 3d metals in Si has come out too shallow.", "At each structure's end our DFT code searched for a lower electronic state, with the net spin free. The atoms were held in that search, so it can miss a state that is lower only once they have moved. For the states that count it found none more than 0.03 eV lower.", "With r²SCAN, VASP also relaxed the states that are stable or nearly so in a larger supercell, of 96 atoms whose images lie 14.2 Å apart, and corrected them likewise. That changed their energies by −0.25 eV at +3, −0.12 eV at +2, −0.02 eV at +1, +0.07 eV at 0 and +0.14 eV at −1. DD-RSH-CAM wasn't run in that cell, and its energies at those charges are given the same changes. A still larger cell might move a level by up to as much again, either way. Any other charge takes the change of the nearest one that was repeated.", "As the Fermi level rises through the gap, the defect's charge goes from +2 to +1, then 0. (+2/+1) lies 0.20 eV above the valence-band top and 2.06 eV below the conduction-band bottom. (+1/0) lies 2.21 eV above the valence-band top and 0.04 eV below the conduction-band bottom. No negative state was found to be stable in the gap (though the crossing (0/−1) lies only 0.20 eV inside the conduction band).", "Counting from the valence-band top, the study from r²SCAN's energies, in HSE06's gap of 2.2 eV, has (+2/+1) at 0.11 eV; (+1/0) not settled. That puts (+2/+1) 2.04 eV below HSE06's conduction-band bottom.", "At a charge of +2, with four unpaired electrons and 90% of the atoms' spin on one Cr, it has 4 As at 2.54 to 2.61 Å, 4 Al at 2.99 Å and 2 In at 3.03 to 3.09 Å. At a charge of +1, with five unpaired electrons and 84% of the atoms' spin on one Cr, it has 4 As at 2.61 Å, 4 Al at 2.94 Å and 2 In at 2.99 Å. At a charge of 0, with four unpaired electrons and 83% of the atoms' spin on one Cr, it has 4 As at 2.59 to 2.62 Å, 4 Al at 2.94 Å and 2 In at 2.99 Å.", "In DD-RSH-CAM some of the charge is in a band at a charge of +4 and −2, so those are left out.", "The defect's own relaxation in DD-RSH-CAM gained 0.02 eV at +3, 0.02 eV at +2, 0.01 eV at +1, 0.03 eV at 0 and 0.02 eV at −1. At a charge of 0 a carrier has a wide orbital, which in so small a cell gains up to 0.20 eV too much by exchange with itself, so it may be bound that much less.", "At a charge of +2 the defect can capture an electron from the conduction-band bottom, which frees 2.06 eV. The atoms then move, by 1.6 amu^½ Å in mass-weighted distance, and give 0.17 eV to phonons, so the emission peaks at 1.89 eV. Of that relaxation, 0.03 eV is the correction for the cell's size, mostly for the ions' polarisation beyond it. The motion and its forces are only those within the cell. By the forces that set off that motion, the phonons' mean energy is 35 meV, and so the Huang–Rhys factor is 4.9. That makes the band 0.18 eV wide at half its height in the cold, and 0.24 eV at 300 K. The two states' parabolas cross 5.3 eV up, which is the classical barrier to capture without light. Any error in DD-RSH-CAM's gap passes into these energies. Stiff modes rule the phonons' mean energy, so the Huang–Rhys factor is a lower bound. This isn't the light of a transition within Cr's own d or f shells, which wasn't calculated. This hybrid's light, as it's calculated here, wasn't checked against measurement.", "Where Cr has a partly filled d or f shell, its levels are less sure, since its starting structures and spins come from semilocal functionals, and a hybrid too can misplace such a shell. That near the valence-band top, and at so high a charge, (+2/+1) may not lie in the gap at all, given the error of the correction for the cell's size."]}, "run_times": ["HSE06 single point, with a search for lower states, in our DFT code (48 atoms): 164 s on 8 vCPUs (AMD EPYC).", "HSE06 relaxation, with a search for lower states, in our DFT code, 9 runs (48 to 49 atoms): 103 to 1,884 s each on 8 vCPUs (AMD EPYC, Intel Xeon).", "HSE06 band edges of the host in our DFT code, 2 runs (8 atoms): 9 to 19 s each on 16 vCPUs (AMD EPYC, Intel Xeon).", "HSE06 relaxation of the host's own cell in our DFT code (8 atoms): 13 s on 8 vCPUs (AMD EPYC).", "DD-RSH-CAM single point, with a search for lower states, in our DFT code, 2 runs (48 to 49 atoms): 295 to 426 s each on 8 vCPUs (Intel Xeon).", "DD-RSH-CAM relaxation, with a search for lower states, in our DFT code, 9 runs (48 to 49 atoms): 132 to 6,012 s each on 8 vCPUs (AMD EPYC, Intel Xeon).", "DD-RSH-CAM band edges of the host in our DFT code, 2 runs (8 atoms): 11 to 12 s each on 16 vCPUs (AMD EPYC).", "DD-RSH-CAM relaxation of the host's own cell in our DFT code (8 atoms): 19 s on 8 vCPUs (AMD EPYC).", "HSE06 single point of a reference in our DFT code (2 atoms): 29 s on 8 vCPUs (AMD EPYC).", "r²SCAN single point, with a search for lower states, in our DFT code, 3 runs (48 to 49 atoms): 41 to 211 s each on 8 vCPUs (AMD EPYC, Intel Xeon).", "r²SCAN single point of a reference in our DFT code (2 atoms): 8 s on 8 vCPUs (AMD EPYC)."]}